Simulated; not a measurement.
{"material": "amorphous SiO₂/largely crystalline HfO₂ with an oxide layer of 75% Y and 25% Lu", "family": "dipole layers between amorphous silica and largely crystalline hafnia", "design": {"dopant": "Y", "codopant": "Lu", "share": 25}, "added_cations_1e14_per_cm2": {"Lu": 1.81, "Y": 5.44}, "method": "Learned potentials made this structure. NEP89 quenched the two films, and PET-MAD relaxed them, and then, with every mass set to 25 u, melted the middle of the stack at 5000 K, held it at 3200 K for 4.5 ps, cooled it to 1400 K in 9 ps and then to 100 K, and relaxed it. r²SCAN at 500 eV (PAW, Γ point, dipole correction) then relaxed it for up to 12 steps, towards 0.12 eV/Å. Atoms tagged 0 stayed where the potentials put them, and those tagged 2 moved as one body. The undoped stacks' and crystalline oxides' values were calculated beforehand in the DFT code, with the same PAW files. A threshold shift is the vacuum step of a blank, which is the same stack with a layer of HfO₂, less this stack's.", "check_against_measurements": "This method missed its check: for six elements, differences between mean shifts were 0.32 V off, where 0.25 was allowed and predicting no change gives 0.44. That supports a large change's direction, and not its size. The other quantities are unchecked. No measured shift was compared for Lu. Measured with Y alone, in other stacks: −0.14 V for 0.1 nm of its oxide, and −0.22 V for 0.7 nm (Zheng et al., IEEE Transactions on Electron Devices, 2022).", "limits": "There is no silicon channel, gate metal or fixed charge, and the layer was put at the interface by hand. The potentials have no explicit long-range electrostatics. PET-MAD's energies favour large dipoles more than r²SCAN's do, so it probably exaggerates differences between layers. The slab's free faces can set its gap. The melt's height is fixed by an assumed volume for each oxide, which the added thickness mostly repeats.", "note": "This is one small glass. Its step scatters from glass to glass by 0.6 to 1.2 V, depending on the layer, so only the mean of many is a prediction. A state's shares are as the DFT code divides it among the atoms, and another division would give other shares.", "zero_of_the_shifts": "The blank only adds HfO₂ to HfO₂, which should shift nothing, yet its vacuum step lies 0.26 ± 0.05 V from that of the stack with no layer, for an unknown cause. So the zero of these shifts is unsure by about that much, and those from the blank were mostly more negative than the measured ones.", "threshold_shift_of_all_cells_V": {"mean": -0.288, "standard_error": 0.077, "cells": 128, "mean_from_the_stack_with_no_layer": -0.024}, "r2SCAN": {"vacuum_step_hafnia_less_silica_eV": -0.462, "slab_gap_eV": 4.331, "highest_filled_state_shares": {"O": 0.95, "Si": 0.0, "Hf": 0.04, "Y": 0.0, "Lu": 0.0}, "lowest_empty_state_shares": {"O": 0.67, "Si": 0.09, "Hf": 0.07, "Y": 0.13, "Lu": 0.04}, "threshold_shift_V": -1.082, "largest_force_left_eV_per_angstrom": 0.82, "dopants": {"Lu": {"effective_coordination_number": 4.91, "oxygen_bond_angstrom": 2.153, "share_of_its_oxygens_on_Si": 0.44, "share_of_its_oxygens_on_Hf": 0.33}, "Y": {"effective_coordination_number": 5.58, "oxygen_bond_angstrom": 2.281, "share_of_its_oxygens_on_Si": 0.36, "share_of_its_oxygens_on_Hf": 0.56}}, "Si_O_Si_bridges": 44, "oxygens_on_one_Si": 8, "O_O_bonds": 0}, "structure_from_the_learned_potentials": {"cell_angstrom": [10.5, 10.5, 29.0], "elements": "O Si Si Si O O O Si O O O O O O O Si O O Si Si O O Si O O Si O O Si O Si O Si O Si O O O Si O O O O O Si Si O O O Si O O O O Si O O Si O O O O O Si O Si O Si Si Si O O O O O Hf O Hf O O Hf Hf Hf Hf Hf O O O Hf O O O O Hf O Hf O O O O O O O O O O O O O Hf O Hf Hf O Hf Hf O O O O Hf Hf O O O Hf O O Hf O Hf Hf Hf O O O Hf O O O O Hf O O Y Lu Y O O Y O O O O O O Y Y Y O Lu O O O", "tags": "11101010011010101100010010001110100001111110111101101010100001010011101011112111111121212122222122121222122212212221111121112221112222112212212111111111111111111111", "positions_angstrom": [[9.641, 7.676, 10.769], [6.387, 8.612, 10.291], [1.847, 7.653, 11.631], [6.634, 8.382, 7.36], [5.654, 1.191, 12.749], [3.826, 2.789, 8.675], [7.498, 8.761, 11.458], [9.465, 2.589, 8.127], [0.504, 2.255, 7.664], [0.685, 5.469, 15.205], [1.564, 7.099, 10.106], [0.215, 10.23, 7.621], [4.81, 9.47, 13.377], [9.564, 5.928, 5.94], [5.316, 9.692, 10.767], [0.152, 10.073, 5.986], [10.422, 3.366, 12.054], [6.161, 4.94, 11.525], [8.408, 1.641, 5.691], [4.251, 2.934, 7.135], [5.741, 6.997, 7.361], [3.505, 7.725, 14.73], [5.97, 5.375, 7.282], [7.142, 5.053, 6.219], [5.897, 7.068, 10.17], [5.689, 0.572, 5.953], [8.088, 7.968, 6.816], [10.138, 7.206, 8.25], [1.807, 0.234, 11.325], [1.098, 6.681, 12.654], [5.644, 5.467, 10.042], [8.391, 1.663, 7.325], [3.334, 3.631, 10.005], [6.766, 9.087, 8.802], [2.854, 0.858, 5.998], [1.548, 0.157, 5.326], [4.211, 0.313, 5.283], [1.313, 0.725, 9.854], [0.008, 6.767, 9.755], [3.258, 4.554, 14.093], [4.072, 5.113, 9.85], [8.138, 9.996, 15.194], [1.674, 3.708, 10.008], [4.683, 4.481, 6.836], [8.716, 7.89, 12.056], [4.32, 7.888, 13.356], [5.651, 6.993, 13.215], [9.598, 2.632, 9.748], [3.076, 2.492, 6.073], [0.051, 2.042, 13.142], [10.123, 5.228, 10.143], [6.43, 4.784, 8.718], [8.159, 6.455, 12.607], [9.149, 4.119, 7.731], [6.697, 5.808, 12.861], [2.651, 0.53, 7.608], [3.437, 7.662, 12.015], [9.586, 7.378, 6.717], [9.504, 0.503, 5.292], [8.792, 3.213, 5.292], [6.974, 1.133, 5.102], [3.75, 3.094, 11.431], [6.045, 9.573, 6.447], [4.826, 0.003, 12.06], [5.433, 1.809, 6.989], [8.686, 4.574, 6.237], [9.369, 8.641, 13.335], [9.484, 10.003, 14.327], [0.109, 3.718, 10.437], [1.196, 0.878, 8.242], [9.435, 0.909, 13.443], [10.424, 8.464, 5.82], [2.648, 10.428, 18.038], [2.9, 5.307, 18.005], [1.38, 2.606, 20.293], [8.379, 6.499, 18.526], [10.114, 1.228, 22.083], [3.153, 3.919, 19.724], [4.877, 7.915, 20.237], [8.292, 2.572, 19.969], [4.756, 1.164, 18.026], [10.217, 4.062, 19.815], [10.01, 9.275, 19.72], [6.613, 9.277, 19.681], [6.614, 5.008, 23.471], [1.385, 7.863, 20.134], [4.865, 8.96, 23.836], [4.83, 2.644, 20.291], [4.865, 7.592, 22.366], [1.445, 5.128, 20.071], [3.109, 3.757, 21.886], [6.614, 6.475, 22.077], [10.117, 3.757, 21.889], [10.113, 5.006, 23.474], [3.112, 1.228, 22.08], [8.364, 1.404, 18.274], [4.861, 3.71, 23.836], [1.366, 8.956, 23.837], [6.662, 7.818, 18.272], [10.113, 6.476, 22.081], [4.794, 10.401, 19.621], [1.366, 3.709, 23.848], [1.363, 0.899, 23.898], [8.364, 0.902, 23.897], [1.552, 7.37, 16.598], [8.36, 6.154, 23.895], [6.621, 3.755, 21.888], [4.865, 0.9, 23.89], [4.796, 5.148, 19.858], [4.864, 2.341, 22.365], [6.621, 9.004, 21.882], [1.318, 1.308, 18.741], [1.363, 7.591, 22.363], [1.362, 6.153, 23.895], [8.364, 7.593, 22.363], [1.412, 6.613, 18.555], [10.455, 2.807, 18.185], [8.548, 5.852, 16.393], [8.284, 2.66, 16.625], [8.469, 5.101, 20.001], [10.114, 10.253, 23.469], [3.12, 9.208, 19.772], [4.515, 0.078, 16.296], [6.65, 4.681, 13.981], [3.115, 6.477, 22.081], [6.616, 10.256, 23.467], [10.116, 9.005, 21.881], [8.323, 10.368, 19.923], [6.511, 3.868, 19.769], [8.397, 7.842, 20.204], [1.363, 2.344, 22.372], [8.366, 2.345, 22.37], [3.113, 10.252, 23.467], [8.369, 3.711, 23.847], [1.296, 10.363, 20.143], [10.288, 5.399, 18.187], [3.113, 5.005, 23.472], [6.617, 1.227, 22.078], [6.725, 5.269, 18.285], [4.865, 6.153, 23.898], [8.367, 8.959, 23.839], [4.989, 6.56, 18.408], [3.113, 9.004, 21.88], [3.364, 7.924, 18.183], [6.574, 4.212, 16.255], [3.044, 5.836, 15.798], [6.17, 0.495, 14.944], [1.242, 1.23, 12.456], [0.379, 2.906, 14.448], [9.996, 3.968, 16.343], [9.955, 7.929, 18.105], [1.362, 9.218, 11.645], [3.065, 2.453, 18.254], [10.099, 0.276, 18.18], [0.342, 9.6, 15.158], [6.064, 2.773, 18.081], [2.633, 9.252, 16.207], [4.933, 3.328, 13.237], [10.083, 7.367, 15.71], [3.369, 0.392, 11.563], [1.316, 4.73, 13.39], [6.727, 0.245, 17.988], [5.012, 5.878, 16.496], [5.566, 2.522, 15.205]]}, "structure_after_r2SCAN": {"cell_angstrom": [10.5, 10.5, 29.0], "elements": "O Si Si Si O O O Si O O O O O O O Si O O Si Si O O Si O O Si O O Si O Si O Si O Si O O O Si O O O O O Si Si O O O Si O O O O Si O O Si O O O O O Si O Si O Si Si Si O O O O O Hf O Hf O O Hf Hf Hf Hf Hf O O O Hf O O O O Hf O Hf O O O O O O O O O O O O O Hf O Hf Hf O Hf Hf O O O O Hf Hf O O O Hf O O Hf O Hf Hf Hf O O O Hf O O O O Hf O O Y Lu Y O O Y O O O O O O Y Y Y O Lu O O O", "tags": "11101010011010101100010010001110100001111110111101101010100001010011101011112111111121212122222122121222122212212221111121112221112222112212212111111111111111111111", "positions_angstrom": [[9.479, 7.525, 10.749], [6.307, 8.631, 10.281], [1.806, 7.687, 11.574], [6.634, 8.382, 7.36], [5.59, 1.166, 12.885], [3.826, 2.789, 8.675], [7.376, 8.659, 11.493], [9.465, 2.589, 8.127], [0.504, 2.255, 7.664], [0.289, 5.557, 14.975], [1.498, 7.137, 10.058], [0.215, 10.23, 7.621], [4.924, 9.322, 13.314], [9.564, 5.928, 5.94], [5.317, 9.799, 10.739], [0.152, 10.073, 5.986], [10.28, 3.329, 11.996], [6.218, 4.93, 11.416], [8.408, 1.641, 5.691], [4.251, 2.934, 7.135], [5.741, 6.997, 7.361], [3.27, 7.745, 14.561], [5.97, 5.375, 7.282], [7.142, 5.053, 6.219], [5.762, 7.104, 10.119], [5.689, 0.572, 5.953], [8.088, 7.968, 6.816], [10.138, 7.206, 8.25], [1.785, 0.239, 11.354], [1.058, 6.7, 12.573], [5.608, 5.486, 10.017], [8.391, 1.663, 7.325], [3.344, 3.606, 10.018], [6.766, 9.087, 8.802], [2.854, 0.858, 5.998], [1.548, 0.157, 5.326], [4.211, 0.313, 5.283], [1.36, 0.738, 9.854], [-0.039, 6.732, 9.747], [2.94, 4.448, 14.09], [4.039, 5.102, 9.854], [8.099, 9.8, 15.077], [1.678, 3.662, 10.057], [4.683, 4.481, 6.836], [8.594, 7.774, 12.056], [4.237, 7.837, 13.285], [5.443, 6.774, 13.211], [9.582, 2.58, 9.732], [3.076, 2.492, 6.073], [-0.09, 2.018, 13.086], [10.132, 5.175, 10.093], [6.43, 4.784, 8.718], [8.03, 6.391, 12.755], [9.149, 4.119, 7.731], [6.56, 5.664, 12.85], [2.651, 0.53, 7.608], [3.403, 7.707, 11.893], [9.586, 7.378, 6.717], [9.504, 0.503, 5.292], [8.792, 3.213, 5.292], [6.974, 1.133, 5.102], [3.786, 3.027, 11.415], [6.045, 9.573, 6.447], [4.836, -0.032, 12.127], [5.433, 1.809, 6.989], [8.686, 4.574, 6.237], [9.362, 8.589, 13.226], [9.4, 9.997, 14.164], [0.095, 3.67, 10.406], [1.196, 0.878, 8.242], [9.272, 0.881, 13.262], [10.424, 8.464, 5.82], [2.325, 10.676, 17.722], [2.562, 5.508, 17.824], [1.03, 2.828, 20.018], [8.016, 6.707, 18.31], [9.754, 1.474, 21.838], [2.804, 4.128, 19.5], [4.527, 8.179, 19.989], [7.993, 2.821, 19.788], [4.377, 1.393, 17.506], [9.843, 4.27, 19.583], [9.643, 9.504, 19.457], [6.211, 9.462, 19.425], [6.254, 5.253, 23.227], [1.018, 8.124, 19.889], [4.505, 9.205, 23.592], [4.452, 2.924, 20.08], [4.505, 7.837, 22.121], [1.074, 5.357, 19.86], [2.749, 4.002, 21.641], [6.253, 6.72, 21.832], [9.757, 4.002, 21.644], [9.753, 5.251, 23.23], [2.751, 1.473, 21.836], [7.963, 1.632, 18.053], [4.5, 3.955, 23.592], [1.006, 9.201, 23.593], [6.29, 8.026, 18.01], [9.752, 6.721, 21.837], [4.485, 10.651, 19.207], [1.005, 3.954, 23.604], [1.002, 1.144, 23.654], [8.003, 1.148, 23.652], [1.216, 7.44, 16.367], [8.0, 6.399, 23.651], [6.26, 4.0, 21.644], [4.504, 1.146, 23.646], [4.431, 5.391, 19.646], [4.504, 2.587, 22.12], [6.261, 9.25, 21.638], [0.964, 1.519, 18.462], [1.003, 7.836, 22.118], [1.002, 6.398, 23.651], [8.004, 7.838, 22.119], [1.048, 6.815, 18.368], [10.024, 2.987, 17.956], [8.162, 5.967, 16.188], [7.933, 2.734, 16.286], [8.134, 5.356, 19.789], [9.753, 10.498, 23.224], [2.788, 9.478, 19.501], [4.208, 0.026, 15.985], [6.406, 4.467, 13.91], [2.755, 6.722, 21.836], [6.256, 10.501, 23.223], [9.756, 9.25, 21.637], [7.887, 10.601, 19.589], [6.157, 4.085, 19.592], [8.025, 8.092, 19.948], [1.003, 2.589, 22.128], [8.005, 2.591, 22.125], [2.752, 10.498, 23.223], [8.008, 3.956, 23.602], [0.972, 10.603, 19.862], [9.935, 5.59, 17.942], [2.752, 5.25, 23.228], [6.257, 1.472, 21.833], [6.365, 5.479, 18.104], [4.505, 6.398, 23.654], [8.007, 9.204, 23.594], [4.621, 6.763, 18.197], [2.753, 9.25, 21.636], [2.979, 8.127, 17.973], [6.234, 4.303, 16.19], [2.689, 5.926, 15.643], [6.189, 0.412, 15.1], [1.163, 1.26, 12.44], [0.167, 2.882, 14.4], [9.608, 4.092, 16.105], [9.623, 8.114, 17.88], [1.269, 9.234, 11.606], [2.743, 2.685, 17.975], [9.737, 0.477, 17.96], [0.286, 9.741, 14.961], [5.905, 2.877, 18.003], [2.32, 9.342, 15.956], [4.614, 3.146, 13.406], [9.724, 7.466, 15.545], [3.323, 0.321, 11.747], [1.059, 4.747, 13.268], [6.414, 0.458, 17.432], [4.665, 5.966, 16.302], [5.09, 2.421, 15.507]]}, "run_times": ["melt and quench of 2 cells with the learned potential PET-MAD, 64 runs (164 atoms): 2,551 to 5,134 s each on 4 vCPUs (AMD EPYC, Intel Xeon).", "r²SCAN relaxation, 128 runs (164 atoms): 140 to 786 s each on 16 vCPUs (AMD EPYC, Intel Xeon).", "HSE06 single point, 4 runs (164 atoms): 558 to 772 s each on 16 vCPUs (AMD EPYC)."]}